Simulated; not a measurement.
{"formula": "TlCrGe2Cl8", "space_group": "P-3", "property": "refractive index and optical absorption", "method": {"name": "r²SCAN+U+rVV10 by independent particles, moved to HSE06's gap, without excitons, local fields, phonons or spin–orbit coupling", "program": "dft", "known_error": "We have no test on magnets, and in our tests on 54 other crystals with direct gaps over 1.2 eV, it missed the refractive index measured below the gap by 3% on average."}, "notes": ["In a magnet one shift for all transitions is crude, and those within an ion's own shell, which colour many such crystals, are missing. If p, d or f levels of Tl form a band edge, spin–orbit coupling mixes them, which can brighten a weak or forbidden transition, though not one that parity forbids.", "The onsets share the error of HSE06's gap. In our tests on 44 magnetic insulators of 3d metals, HSE06 missed the measured gap, mostly an edge of absorption, by 0.7 eV on average, and was usually too wide.", "Coordinates of k are in the reciprocal axes of the conventional cell.", "The remaining notes are on the crystal's structure and ground state.", "In our tests on five chlorides and bromides, the gap in r²SCAN with a U was up to 1.5 eV too narrow.", "r²SCAN+U+rVV10 can choose the wrong magnetic order, or give one to a crystal that really has none."], "caution": "The crystal's structure or ground state is in some doubt; see the notes after the results.", "structure": {"cell": {"a": 6.517, "c": 8.126}, "sites": [["Tl", "1a", 0, 0, 0], ["Cr", "1b", 0, 0, 0.5], ["Ge", "2d", "1/3", "2/3", 0.3334], ["Cl", "2d", "1/3", "2/3", 0.0571], ["Cl", "6g", 0.0743, 0.3222, 0.6697]], "relaxed_in": "r²SCAN+U+rVV10 (U = 1 eV on Cr)", "starting_structure": "a calculated one from the Alexandria database"}, "values": {"refractive_index_at_long_wavelengths": 2.07, "electronic_permittivity": 4.28, "refractive_index_at_589_nm": 2.15, "refractive_index_at_589_nm_by_polarisation": {"across c": 2.15, "along c": 2.13}, "birefringence_at_long_wavelengths": 0.006, "birefringence_at_589_nm": 0.019, "abbe_number": 18, "onset_of_direct_absorption_at_1_per_μm_eV": 3.27, "onset_above_band_gap_eV": 0.2, "onset_of_direct_absorption_at_10_per_μm_eV": 4.31, "direct_absorption_at_589_nm_per_μm": 0, "efficiency_of_an_ideal_solar_cell_0.5_μm_thick_by_direct_absorption_percent": 1.9}, "ground_state": {"method": "r²SCAN+U+rVV10", "program": "dft", "energy_above_hull_meV_per_atom": 40, "magnetic_order": "ferromagnetic", "kind_of_order_is_decided_in_this_method": false}, "notes_on_the_results": {"notes": ["Every transition is moved up by 0.92 eV, which makes the least direct gap 3.27 eV, as in HSE06. The band gap in HSE06 is 3.07 eV, and without phonons nothing is absorbed between the two.", "The transition across r²SCAN+U+rVV10's least direct gap, at a point near k = (0.27, −0.23, 0.12), is weak: its Kane energy 2|p|²/m is 0.06 eV, as a mean over polarisations (0.02 across c and 0.13 along c). The first transition at that point whose mean Kane energy is 1 eV or more lies 1.77 eV higher.", "The polarisations' onsets lie close together: their spread, from where one reaches 1 per μm to where all do, is 0.01 eV.", "Up to 10 eV, the mean ε₂, smoothed by 0.1 eV, has peaks of 0.43 at 3.4 eV, 4.0 at 4.9 eV, 5.1 at 5.5 eV and 6.4 at 7.2 eV.", "Sunlight (AM1.5G) offers 1.5 mA/cm² above the band gap of 3.07 eV, of which a film 500 nm thick on a mirror, with no reflection at its front, absorbs 0.8 by direct transitions. With only the radiative loss of a perfect absorber with that gap, a film's efficiency would be 1.9%.", "The remaining notes are on the crystal's structure and ground state.", "The crystal's relaxation began in space group P-1 with 12 atoms in the primitive cell, and ended within 0.03 Å of the higher symmetry of space group P-3.", "The magnetic order is undecided, since the lowest states are too close to rank with confidence.", "The gap depends on the order: in r²SCAN+U+rVV10 and on the same k-points, another state, with opposed spins and no net moment, has a gap that is 0.14 eV wider."]}, "run_times": {"this_property": ["HSE06 single point with band energies (12 atoms, 32 k-points, bands at 4 k-points, spin-polarised): 76 s on 16 vCPUs (Intel Xeon).", "r²SCAN+U+rVV10 single point with independent-particle optics (12 atoms, 144 k-points, 72-point k-mesh for the optics, 117 bands, k·p interpolation between the k-points, spin-polarised): 80 s on 16 vCPUs (Intel Xeon).", "r²SCAN+U+rVV10 single point with independent-particle optics (12 atoms, 144 k-points, 1 k-point for the optics, 27 empty bands, spin-polarised): 29 s on 16 vCPUs (AMD EPYC).", "Together these used 49 vCPU-minutes."]}}